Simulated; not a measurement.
{"formula": "Ca2Mg3Rh2", "space_group": "C2/m", "property": "electric field gradients and quadrupole couplings", "method": {"name": "r²SCAN", "program": "dft", "known_error": "In our tests on 74 crystals, 83 quadrupole couplings of various elements lay typically 10% from the measured ones, and within 25% four times in five, though small ones can be far off."}, "notes": ["The gradients are for atoms at rest. Vzz is the tensor's principal value of largest size. A coupling is the size of eQVzz/h, for the isotope's tabulated quadrupole moment Q (Stone, IAEA, INDC(NDS)-0833, 2021). A site's number counts its element's sites in the structure's order."], "caution": "Some of these results are doubtful; see the notes after them.", "structure": {"cell": {"a": 10.438, "b": 4.241, "c": 7.545, "beta": 114.16}, "sites": [["Ca", "4i", 0.3559, 0, 0.2082], ["Mg", "2a", 0, 0, 0], ["Mg", "4i", 0.1439, 0, 0.4337], ["Rh", "4i", 0.3595, 0, 0.7982]], "relaxed_in": "r²SCAN", "starting_structure": "a calculated one from the Alexandria database"}, "values": {"sites": {"Ca": {"Vzz_1e21_V_per_m2": -2.73, "asymmetry": 0.5, "isotope": "43Ca", "quadrupole_coupling_size_MHz": 2.69, "highest_NQR_line_MHz": 0.562}, "Mg1": {"Vzz_1e21_V_per_m2": 2.49, "asymmetry": 0.19, "Vzz_axis": "at 89° to its shortest bond (to Rh)", "isotope": "25Mg", "quadrupole_coupling_size_MHz": 12.0, "highest_NQR_line_MHz": 3.57}, "Mg2": {"Vzz_1e21_V_per_m2": 1.45, "asymmetry": 0.81, "Vzz_axis": "along a", "isotope": "25Mg", "quadrupole_coupling_size_MHz": 6.96, "highest_NQR_line_MHz": 1.9}, "Rh": {"Vzz_1e21_V_per_m2": -5.11, "asymmetry": 0.64}}}, "ground_state": {"method": "r²SCAN", "program": "dft", "energy_above_hull_meV_per_atom": 9, "magnetic_order": "none"}, "notes_on_the_results": {"notes": ["At Ca and Rh, a coarser mesh of k-points may change the gradient by up to a quarter, or by 0.04 × 10²¹ V/m² where it is small.", "Where the asymmetry is near 1, Vzz's sign and axis say little."]}, "run_times": {"this_property": ["r²SCAN single point with electric field gradients, 2 runs (7 atoms): 12 s (1,323 k-points) and 24 s (2,800 k-points) on 16 vCPUs (AMD EPYC)."]}}